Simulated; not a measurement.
{"formula": "Ba2(CN2)F2", "space_group": "P-3m1", "property": "orbital make-up of the electronic states", "method": {"name": "r²SCAN, with Löwdin's projections of the states", "program": "our DFT code", "known_error": "In our tests on 61 crystals, our DFT code and VASP agreed within 0.05 eV on a centre and 1 point on a share nine times in ten, but another choice of orbitals often changes a share by 10 to 60% of itself, and typically moves a centre by 0.1 eV, or by 0.3 for an early metal's d and 0.7 for a metal's p."}, "notes": ["Our DFT code projects the states on free atoms' orbitals, made orthogonal by Löwdin's method, and our own script averages over energy, so counts and shares are approximate.", "A shell's centre is the mean energy of the middle 80% of its filled states, over all its element's atoms, and its marks are the means around their 10% and 90% points. Its count includes its share of the bonds, so a formally empty shell has one too.", "What a shell has below the lowest energy that is counted, as in the 2s bands of N, O and F, is left out, so its count can be short.", "Energies are from the valence-band top, and states are counted down to −12 eV, or −17 for Ba 5p. A shell may have gaps between its marks, so its centre is a mean and needn't be a level. Weight in a distant band can pull a mark far out, and the centre too.", "The shares of the highest filled and the lowest empty state are means over any states that are degenerate with them. Those within 0.3 eV can differ, since a flatter band nearby can outweigh that state.", "The empty d shell of Ba is projected on for the shares, and not for the counts.", "The d shell of Ba is wide enough to take in part of the neighbours' states, so its weight in the filled states can be too high.", "These states are calculated without spin–orbit coupling, which would split Ba 5p.", "The remaining notes are on the crystal's structure and ground state.", "The gap in r²SCAN is typically 20 to 30% too narrow, by our tests."], "caution": "Some of these results are doubtful; see the notes after them.", "structure": {"cell": {"a": 4.349, "c": 8.614}, "sites": [["Ba", "2d", "1/3", "2/3", 0.2908], ["C", "1a", 0, 0, 0], ["N", "2c", 0, 0, 0.143], ["F", "2d", "1/3", "2/3", 0.5984]], "relaxed_in": "r²SCAN", "starting_structure": "a calculated one, made by putting other elements into a structure from the Materials Project or the Crystallography Open Database and relaxing it with the learned potential PET-OMat"}, "values": {"filled_shells": {"Ba 5p": {"electrons_per_atom": 5.9, "centre_eV": -11.16, "lower_mark_eV": -11.4, "upper_mark_eV": -10.0}, "C 2p": {"electrons_per_atom": 2.0, "centre_eV": -4.03, "lower_mark_eV": -4.3, "upper_mark_eV": -3.6}, "N 2p": {"electrons_per_atom": 4.2, "centre_eV": -2.28, "lower_mark_eV": -5.0, "upper_mark_eV": 0.0}, "F 2p": {"electrons_per_atom": 5.8, "centre_eV": -3.71, "lower_mark_eV": -4.3, "upper_mark_eV": -3.3}}, "shares_within_0.3_eV_of_the_valence_band_top_percent": {"N 2p": 88, "Ba 5d": 7, "F 2p": 1, "the rest": 4}, "shares_within_0.3_eV_of_the_conduction_band_bottom_percent": {"Ba 5d": 17, "F 2p": 1, "the rest": 81}, "shares_of_the_highest_filled_state_percent": {"N 2p": 89, "Ba 5d": 6, "F 2p": 1, "the rest": 3}, "shares_of_the_lowest_empty_state_percent": {"Ba 5d": 14, "F 2p": 1, "the rest": 85}}, "ground_state": {"method": "r²SCAN", "program": "our DFT code", "energy_above_hull_meV_per_atom": 6, "magnetic_order": "none"}, "notes_on_the_results": {"notes": ["The highest energy at which Ba 5p holds most of the states is −10.91 eV, and the next band begins 5.75 eV above that.", "The rest of the states lies in shells that aren't named, such as most elements' outer s, or in no orbital, as between the atoms. At the conduction-band bottom it is so large that the named shells are a poor description. Most metals' empty p shells aren't projected on, so their neighbours' counts and shares take in part of that weight."]}, "run_times": {"this_property": ["Our DFT code, r²SCAN single point with density of states, 2 runs (7 atoms, 147 k-points, 1,575-point k-mesh for the density of states): 6 to 8 s each on 16 vCPUs (AMD EPYC).", "Of these, the runs added for the analysis of the shells (methods run: r²SCAN) used 96 vCPU-seconds.", "Of these, the runs added for the analysis of the band edges (methods run: r²SCAN) used 2.1 vCPU-minutes.", "A calculation may also rest on runs that weren't added for it."]}}